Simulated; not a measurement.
{"formula": "MgInAlS4", "space_group": "Imma", "property": "relaxed structure and formation energy", "method": {"name": "r²SCAN", "program": "dft", "known_error": "On compounds other than oxides and halides in our tests, it missed measured formation enthalpies by 0.06 eV per atom and volumes by 1.6% on average. Its competing phases and elements may have used any of our builds. Put on one zero, their energies agreed within 0.13 meV per atom in nine of ten, but about one magnetic run in fifty ended in another state."}, "notes": ["A learned potential took the relaxation's first steps, and DFT finished it. No distortion of lower symmetry was looked for, except any that an order of spins or orbitals brings, so the crystal may be unstable against one.", "The hull is built from a list of measured and predicted phases of these elements, in the same method. Most of those were relaxed by a learned potential and then loosely by DFT, which in a few left the potential's cell as it was.", "A label such as S1 counts that element's sites, in the structure's order.", "Our list of phases has no other structure of this formula, so none was compared.", "The gap in r²SCAN is typically 20 to 30% too narrow, by our tests."], "values": {"formation_energy_eV_per_atom": -1.189, "energy_above_hull_meV_per_atom": 34, "cohesive_energy_eV_per_atom": 3.98, "band_gap_eV": 1.54, "gap_is_direct": true, "least_direct_gap_eV": 1.54, "density_g_per_cm3": 3.43, "volume_Å3_per_atom": 20.35, "magnetic_order": "none", "dimensions_of_bonding": 3, "is_polar": false, "nearest_neighbours_Å": {"Al–S": 2.27, "Mg–S": 2.57, "In–S": 2.6}, "neighbours": {"Mg": "6 S at 2.57 Å [MgS₆ octahedron]", "In": "6 S (2 at 2.60 and 4 at 2.62 Å) [InS₆ octahedron]", "Al": "4 S (2 at 2.27 and 2 at 2.32 Å) [AlS₄ tetrahedron, angles 104 to 115°]", "S1": "1 Al at 2.27 Å, 2 Mg at 2.57 Å and 1 In at 2.60 Å", "S2": "1 Al at 2.32 Å, 1 Mg at 2.57 Å and 2 In at 2.62 Å"}, "shortest_distances_of_other_pairs_Å": {"Mg–Mg": 3.67, "Mg–In": 3.69, "In–In": 3.72}, "lowest_mixture_of_other_formulas": [{"formula": "MgAl2S4", "space_group": "Pnma", "share_of_atoms": 0.5, "formation_energy_eV_per_atom": -1.401, "structure_is_from": "the Materials Project"}, {"formula": "MgIn2S4", "space_group": "Fd-3m", "share_of_atoms": 0.5, "formation_energy_eV_per_atom": -1.046, "structure_is_from": "the Materials Project"}], "energy_above_that_mixture_meV_per_atom": 34}, "structure": {"cell": {"a": 7.347, "b": 7.442, "c": 10.423}, "sites": [["Mg", "4c", 0.25, 0.25, 0.25], ["In", "4a", 0, 0, 0], ["Al", "4e", 0, 0.25, 0.6333], ["S", "8h", 0, 0.0076, 0.2493], ["S", "8i", 0.249, 0.25, 0.4969]], "relaxed_in": "r²SCAN", "before_relaxation": {"source": "a calculated one from the Alexandria database", "space_group": "Imma", "cell": {"a": 7.393, "b": 7.492, "c": 10.489}, "sites": [["Mg", "4c", 0.25, 0.25, 0.25], ["In", "4a", 0, 0, 0], ["Al", "4e", 0, 0.25, 0.6334], ["S", "8h", 0, 0.0081, 0.2498], ["S", "8i", 0.2484, 0.25, 0.4963]]}}, "notes_on_the_results": {"notes": ["Through its 6 S, Mg shares edges with 2 Mg and 4 In, and corners with 6 Al. Through its 6 S, In shares edges with 4 Mg and 2 In, and corners with 6 Al. Through its 4 S, Al shares corners with 6 Mg and 6 In.", "The formation energy is relative to hcp Mg, tetragonal In, fcc Al and orthorhombic S₈.", "No moments survive from a start with parallel spins.", "The band gap is direct, at Γ."]}, "run_times": {"relaxation_and_ground_state": ["The learned potential PET-MAD, first guess at the structure, which DFT may not use (14 atoms): 15 s on 4 vCPUs (AMD EPYC).", "r²SCAN single point, 2 runs (14 atoms): 10 s (3×3×3 k-mesh, spin-polarised) and 13 s (5×5×5 k-mesh) on 4 vCPUs (AMD EPYC).", "r²SCAN relaxation (14 atoms, 3×3×3 k-mesh, 4 steps): 13 s on 4 vCPUs (AMD EPYC).", "r²SCAN single point with band energies, 2 runs (14 atoms, 3×3×3 k-mesh): 8 s (bands at 4 k-points) and 15 s (bands at 54 k-points) on 4 vCPUs (AMD EPYC).", "Together these used 4.9 vCPU-minutes."]}}